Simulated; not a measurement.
{"material": "HfO2 with La on 9.38% of the cation sites and P on 9.38% of the cation sites, stress-free", "series": ["Fluorite oxides with 3 La on cation sites and 3 P on cation sites, in a cell of 32 formula units, stress-free: the host changes", "HfO2 with 3 X on cation sites and 3 P on cation sites, in a cell of 32 formula units, stress-free: the element X changes", "HfO2 with n La on cation sites and n P on cation sites, in a cell of 32 formula units, stress-free: the number n changes"], "method": "Plane-wave PAW DFT in our DFT code, with static nuclei, in a neutral periodic cell of 32 formula units, Hf26La3P3O64. Structures were searched with the learned potential PET-MAD, which also proposed the steps, and relaxed on r²SCAN+rVV10's forces at the k-point (¼, ¼, ¼). Values in r²SCAN, PBEsol and LDA are each relaxed again in that functional, on its own lattice, and HSE06's are single points on the r²SCAN+rVV10 structures. Energies, gaps and charges are taken on four k-points that include Γ, after a search for lower electronic states, which also tries spin in the main method, and in the others if the gap is narrow. A gap is between the last filled and the first empty level there, a defect's included. The smooth cutoff is centred at 570 eV, or 510 eV in HSE06. The cell's edges are free and its angles held, but for the monoclinic phase's own. The polar phase's long axis is a, its polar and spacer layers alternate along b, and its polar axis is c. Space groups are those of the pure oxides. Each phase was tested for a plateau by relaxing its atoms further, towards 0.001 eV/Å, and then its cell if they moved, and any fall of over 0.5 meV per formula unit was kept. The cations are in one fixed quasi-random arrangement. Coordinations are Hoppe's effective ones, with their weighted bond lengths. The search for the tetragonal phase leans against forms in which Hf and Zr lose their eighth bond, and of two searches for a sevenfold phase, one that keeps it whole is preferred to one that half collapses. Two cells' levels are lined up by the mean electrostatic potential at their O atoms. There is no vibrational, surface or interface energy.", "known_errors": ["The checks against measurements give mean differences, for r²SCAN+rVV10 unless another method is named. Our marks were set beforehand. A value's is in brackets, and changes between compositions or stresses have to be within 50% of their size, with 80% going the right way.", "The polar phase's lattice constants, against measured ones of HfO2 with Ce, Y or Zr and of ZrO2: 0.6% off on 16 values (mark 1%). This met our marks.", "The HSE06 gap, against a film of Hf0.5Zr0.5O2: 6% too high on 1 value (mark 10%). This met our marks.", "The tetragonal phase's energy over the monoclinic's at 0 K, against the heats of that change in hot HfO2 and ZrO2: 28% too high on 2 values (mark 30%); the change is 98% off. This missed our marks.", "Whether the dopants with which one lab found a high remanent polarisation (Y, La, Sr, Ba, Nd, Sm and Er) favour polar over monoclinic HfO2, at 6.25%, more than those with a low one (Al, Ga, In, Mg, Co and Ni): 42 of 42 pairs go the right way. This met our marks. The order within either group wasn't tested.", "Which way HfO2's phases move with more Y, Sr, Ba, Mg or Ce, against experiment: 5 of 6 go the right way. This met our marks. The wrong one is Mg's.", "Other dopants weren't checked, nor the effects of vacancies or strain.", "VASP's r²SCAN+rVV10 differs by 6% on 23 energies (of 36 meV per formula unit on average).", "In undoped crystals, on 33 energies (of 47 meV per formula unit on average), the differences from the RPA are 6% for r²SCAN+rVV10, 33% for r²SCAN, 13% for PBEsol, 35% for LDA and 50% for HSE06.", "A doped cell's stress-free phases are searched twice, the second time harder. So a lower form may remain.", "Another quasi-random arrangement of the dopants changed 84 energies between phases by 24% on average, and 28 meV per formula unit at most."], "doubts": ["Some of these results are doubtful; see the notes after them."], "energy_over_the_monoclinic_phase_meV_per_formula_unit": {"antipolar orthorhombic (Pbca)": {"r²SCAN+rVV10": 65.7, "r²SCAN": 91.7, "PBEsol": 70.7, "LDA": 47.7, "HSE06": 110.0, "methods_agree_on_the_sign": "yes"}, "tetragonal (P4₂/nmc)": {"r²SCAN+rVV10": -110.2, "r²SCAN": -90.8, "PBEsol": -88.7, "LDA": -111.3, "HSE06": -78.9, "methods_agree_on_the_sign": "yes"}}, "lowest_of_these": {"r²SCAN+rVV10": "tetragonal", "r²SCAN": "tetragonal", "PBEsol": "tetragonal", "LDA": "tetragonal", "HSE06": "tetragonal"}, "r²SCAN+rVV10_over_the_polar_phase_in_two_other_quasi_random_arrangements_searched_once_meV_per_formula_unit": ["no polar phase was found", "no polar phase was found"], "phases": {"polar orthorhombic (Pca2₁)": {"search": "PET-MAD relaxed 27 starts, of which 0 kept this phase, and r²SCAN+rVV10 refined 2.", "not_found": "In r²SCAN+rVV10 it relaxed to a structure nearer to the tetragonal phase. It ended 0.48 Å rms from the pure tetragonal phase, with 11 atoms over 0.7 Å from its sites, and 25% of the way to the polar phase. That end lies at -69.4 meV per formula unit from the monoclinic phase."}, "monoclinic (P2₁/c)": {"search": "PET-MAD relaxed 59 starts, of which 51 kept this phase, and r²SCAN+rVV10 refined 3.", "r²SCAN+rVV10": {"a_b_c_A": [5.354, 5.227, 5.142], "angles_deg": [90.0, 90.0, 97.3], "volume_per_cation_site_A3": 35.68, "by_element": {"La": {"coordination": 6.2, "bond_A": 2.36, "bader_charge_e": 2.15}, "Hf": {"coordination": 6.2, "bond_A": 2.115, "bader_charge_e": 2.72}, "P": {"coordination": 4.0, "bond_A": 1.552, "bader_charge_e": 3.87}, "O": {"coordination": 2.7, "bond_A": 2.013, "bader_charge_e": -1.39}}}, "r²SCAN": {"a_b_c_A": [5.39, 5.259, 5.142], "angles_deg": [90.0, 90.0, 97.3]}, "PBEsol": {"a_b_c_A": [5.358, 5.232, 5.141], "angles_deg": [90.0, 90.0, 97.7]}, "LDA": {"a_b_c_A": [5.291, 5.168, 5.107], "angles_deg": [90.0, 90.0, 97.6]}, "gap_eV": {"r²SCAN+rVV10": 4.42, "r²SCAN": 4.42, "PBEsol": 3.9, "LDA": 3.9, "HSE06": 5.59}}, "antipolar orthorhombic (Pbca)": {"search": "PET-MAD relaxed 59 starts, of which 41 kept this phase, and r²SCAN+rVV10 refined 3.", "r²SCAN+rVV10": {"a_b_c_A": [5.306, 5.034, 5.069], "volume_per_cation_site_A3": 33.85, "by_element": {"La": {"coordination": 6.5, "bond_A": 2.383, "bader_charge_e": 2.16}, "Hf": {"coordination": 6.4, "bond_A": 2.122, "bader_charge_e": 2.72}, "P": {"coordination": 4.4, "bond_A": 1.627, "bader_charge_e": 3.77}, "O": {"coordination": 2.7, "bond_A": 2.022, "bader_charge_e": -1.38}}}, "r²SCAN": {"a_b_c_A": [5.324, 5.054, 5.088]}, "PBEsol": {"a_b_c_A": [5.304, 5.034, 5.068]}, "LDA": {"a_b_c_A": [5.256, 4.985, 5.019]}, "gap_eV": {"r²SCAN+rVV10": 4.16, "r²SCAN": 4.2, "PBEsol": 3.6, "LDA": 3.53, "HSE06": 5.31}}, "tetragonal (P4₂/nmc)": {"search": "PET-MAD relaxed 67 starts, of which 52 kept this phase, and r²SCAN+rVV10 refined 6.", "r²SCAN+rVV10": {"a_b_c_A": [5.132, 5.204, 5.125], "volume_per_cation_site_A3": 34.22, "by_element": {"La": {"coordination": 7.4, "bond_A": 2.419, "bader_charge_e": 2.17}, "Hf": {"coordination": 6.1, "bond_A": 2.113, "bader_charge_e": 2.73}, "P": {"coordination": 4.0, "bond_A": 1.561, "bader_charge_e": 3.87}, "O": {"coordination": 2.7, "bond_A": 2.014, "bader_charge_e": -1.39}}, "rms_shift_from_the_pure_phase_A": 0.39, "share_of_Hf_and_Zr_with_eight_bonds_of_those_that_vacancies_allow": 0.42}, "r²SCAN": {"a_b_c_A": [5.143, 5.233, 5.15]}, "PBEsol": {"a_b_c_A": [5.131, 5.197, 5.123]}, "LDA": {"a_b_c_A": [5.089, 5.14, 5.071]}, "gap_eV": {"r²SCAN+rVV10": 4.65, "r²SCAN": 4.67, "PBEsol": 4.11, "LDA": 4.05, "HSE06": 5.83}}, "non-polar orthorhombic (Pbcn)": {"search": "PET-MAD relaxed 51 starts, of which 50 kept this phase, and r²SCAN+rVV10 refined 4.", "not_found": "In r²SCAN+rVV10 it relaxed to a structure nearer to the tetragonal phase. It ended 0.53 Å rms from the pure tetragonal phase, with 14 atoms over 0.7 Å from its sites, and 41% of the way to the polar phase. That end lies at -6.3 meV per formula unit from the monoclinic phase."}}, "r²SCAN+rVV10_structure_of_the_polar_start's_end": {"cell_A": [[10.373, 0.0, 0.0], [0.0, 10.33, 0.0], [0.0, 0.0, 10.231]], "fractional_positions": {"La": "0.0219 0.0021 0.0227; 0.4902 0.2623 0.2699; 0.4960 0.4987 0.5288", "Hf": "0.9932 0.9947 0.5155; 0.9938 0.2457 0.2851; 0.0311 0.2436 0.7624; 0.0135 0.5017 0.0158; 0.0120 0.4916 0.5244; 0.9895 0.7494 0.2573; 0.9855 0.7415 0.7453; 0.2722 0.9798 0.2493; 0.2747 0.9978 0.7695; 0.2383 0.2568 0.0457; 0.2563 0.2139 0.5240; 0.2386 0.5039 0.7664; 0.2601 0.7461 0.0069; 0.2225 0.7638 0.4971; 0.5285 0.0202 0.0258; 0.5046 0.9998 0.5282; 0.5017 0.2551 0.7997; 0.5026 0.5301 0.0031; 0.5053 0.7496 0.2435; 0.7453 0.9994 0.2767; 0.7716 0.0127 0.7810; 0.7757 0.2496 0.0206; 0.7526 0.2296 0.5265; 0.7543 0.4828 0.7688; 0.7752 0.7636 0.0005; 0.7376 0.7416 0.5126", "P": "0.2216 0.4980 0.2760; 0.4816 0.7388 0.7480; 0.7306 0.4628 0.2814", "O": "0.1440 0.1216 0.1830; 0.0976 0.1522 0.4268; 0.1345 0.0988 0.6624; 0.1624 0.1459 0.8993; 0.0663 0.3384 0.1159; 0.1213 0.4149 0.3551; 0.1458 0.3563 0.6255; 0.1382 0.3854 0.8863; 0.1462 0.5799 0.1713; 0.0666 0.6565 0.4066; 0.1445 0.6119 0.6349; 0.0957 0.6376 0.8904; 0.1345 0.8332 0.1461; 0.1268 0.9050 0.3837; 0.0896 0.8537 0.6227; 0.1723 0.8798 0.8845; 0.3759 0.1261 0.1315; 0.3621 0.0833 0.3956; 0.3964 0.1487 0.6482; 0.4137 0.0840 0.8769; 0.3028 0.4000 0.1965; 0.3723 0.3371 0.4440; 0.3944 0.4024 0.7214; 0.4129 0.3337 0.9754; 0.3920 0.6411 0.1330; 0.2997 0.5792 0.3740; 0.3825 0.6645 0.6593; 0.3322 0.5824 0.9165; 0.3718 0.8889 0.0941; 0.3622 0.8284 0.3562; 0.3326 0.9110 0.5993; 0.4053 0.8258 0.8429; 0.6443 0.1406 0.1427; 0.6170 0.1394 0.4129; 0.6414 0.0766 0.6501; 0.6484 0.1546 0.8996; 0.6063 0.4663 0.1935; 0.6731 0.3852 0.3997; 0.6463 0.3304 0.6660; 0.6363 0.4057 0.9136; 0.6263 0.6759 0.0778; 0.5823 0.6648 0.3964; 0.6803 0.5845 0.6193; 0.5582 0.6399 0.8309; 0.5962 0.9093 0.1810; 0.6410 0.9011 0.4251; 0.5707 0.8188 0.6569; 0.6628 0.9104 0.9187; 0.8828 0.1410 0.1527; 0.8628 0.1029 0.3980; 0.8931 0.1375 0.6454; 0.8916 0.1472 0.8885; 0.8235 0.3753 0.2008; 0.9085 0.3403 0.4469; 0.9155 0.4020 0.6921; 0.8747 0.3982 0.9367; 0.9140 0.6480 0.1018; 0.8047 0.5813 0.3317; 0.9043 0.6437 0.5944; 0.8314 0.6442 0.8515; 0.8535 0.8822 0.1466; 0.8772 0.8486 0.3897; 0.8357 0.8833 0.6372; 0.9054 0.8775 0.8727"}}, "notes_on_the_results": {"doubts": ["The cell that is listed as tetragonal is so only on average. It has distorted with the cell's own period, and only 42% of the Hf and Zr that could have eight bonds keep them. An undistorted tetragonal phase would lie higher."]}, "run_times": ["one phase's search with PET-MAD, and its r²SCAN+rVV10 relaxations in our DFT code, 20 runs (96 atoms): 249 to 1,629 s each on 8 vCPUs (AMD EPYC, AMD EPYC 9755, Intel Xeon, Intel Xeon 6975P-C).", "tighter r²SCAN+rVV10 relaxations of the phases in our DFT code, 5 runs (96 atoms): 71 to 175 s each on 8 vCPUs (AMD EPYC 9755).", "r²SCAN+rVV10 single points in our DFT code, with a search for lower electronic states and Bader charges (96 atoms): 1,290 s on 8 vCPUs (AMD EPYC 9755).", "the phases, bands and saddle relaxed again in r²SCAN, in our DFT code, with steps from PET-MAD (96 atoms): 348 s on 8 vCPUs (AMD EPYC 9755).", "tighter r²SCAN relaxations of the phases in our DFT code (96 atoms): 240 s on 8 vCPUs (AMD EPYC 9755).", "r²SCAN single points in our DFT code, with a search for lower electronic states (96 atoms): 371 s on 8 vCPUs (AMD EPYC 9755).", "the phases, bands and saddle relaxed again in PBEsol, in our DFT code, with steps from PET-MAD (96 atoms): 272 s on 8 vCPUs (AMD EPYC 9755).", "tighter PBEsol relaxations of the phases in our DFT code (96 atoms): 246 s on 8 vCPUs (AMD EPYC 9755).", "PBEsol single points in our DFT code, with a search for lower electronic states (96 atoms): 98 s on 8 vCPUs (AMD EPYC 9755).", "the phases, bands and saddle relaxed again in LDA, in our DFT code, with steps from PET-MAD (96 atoms): 254 s on 8 vCPUs (AMD EPYC 9755).", "tighter LDA relaxations of the phases in our DFT code (96 atoms): 186 s on 8 vCPUs (AMD EPYC 9755).", "LDA single points in our DFT code, with a search for lower electronic states (96 atoms): 108 s on 8 vCPUs (AMD EPYC 9755).", "HSE06 single points in our DFT code, with a search for lower electronic states (96 atoms): 32 s on one H100."]}